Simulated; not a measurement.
{"formula": "KFe(SO4)2·H2O", "space_group": "P2_1/m", "property": "orbital make-up of the electronic states", "method": {"name": "r²SCAN+U (U = 2.5 eV on Fe), with Löwdin's projections of the states", "program": "our DFT code", "known_error": "In our tests on eleven compounds of Cr to Ni, VASP's U, which acts on other orbitals than our DFT code's, gave the d states 1 to 9 points more of the valence edge, in one made the lowest empty state another band's, and moved the d states' centre up by up to 0.4 eV and the anion's p down by up to 0.6 in the five where those were compared, while another choice of orbitals often changes a share by 10 to 60% of itself."}, "notes": ["Our DFT code projects the states on free atoms' orbitals, made orthogonal by Löwdin's method, and our own script averages over energy, so counts and shares are approximate.", "A shell's centre is the mean energy of the middle 80% of its filled states, over all its element's atoms, and its marks are the means around their 10% and 90% points. Its count includes its share of the bonds, so a formally empty shell has one too.", "What a shell has below the lowest energy that is counted, as in the 2s bands of N, O and F, is left out, so its count can be short.", "Energies are from the valence-band top, and states are counted down to −12 eV, or −17 for K 3p. A shell may have gaps between its marks, so its centre is a mean and needn't be a level. Weight in a distant band can pull a mark far out, and the centre too.", "The U lowers the filled states of the shell that it acts on and raises the empty ones, so these figures depend on its size.", "The shares of the highest filled and the lowest empty state are means over any states that are degenerate with them. Those within 0.3 eV can differ, since a flatter band nearby can outweigh that state.", "The rest of the states lies in shells that aren't named, such as most elements' outer s, or in no orbital, as between the atoms. Most metals' empty p shells aren't projected on, so their neighbours' counts and shares take in part of that weight.", "The remaining notes are on the crystal's structure and ground state.", "In our tests on oxides, the gap in r²SCAN with a U missed measured ones by 0.5 eV on average, and was about as often too wide as too narrow.", "r²SCAN+U can choose the wrong magnetic order, or give one to a crystal that really has none."], "values": {"filled_shells": {"K 3p": {"electrons_per_atom": 6.0, "centre_eV": -10.7, "lower_mark_eV": -10.8, "upper_mark_eV": -10.6}, "Fe 3d": {"electrons_per_atom": 5.6, "centre_eV": -5.95, "lower_mark_eV": -8.2, "upper_mark_eV": -2.1}, "H 1s": {"electrons_per_atom": 0.3, "centre_eV": -7.29, "lower_mark_eV": -8.2, "upper_mark_eV": -4.3}, "S 3p": {"electrons_per_atom": 1.2, "centre_eV": -6.05, "lower_mark_eV": -7.7, "upper_mark_eV": -3.3}, "O 2p": {"electrons_per_atom": 4.9, "centre_eV": -3.04, "lower_mark_eV": -7.4, "upper_mark_eV": -0.4}}, "shares_within_0.3_eV_of_the_valence_band_top_percent": {"O 2p": 97, "Fe 3d": 2, "the rest": 1}, "shares_within_0.3_eV_of_the_conduction_band_bottom_percent": {"Fe 3d": 90, "O 2p": 8, "the rest": 1}, "shares_of_the_highest_filled_state_percent": {"O 2p": 95, "Fe 3d": 4, "the rest": 1}, "shares_of_the_lowest_empty_state_percent": {"Fe 3d": 91, "O 2p": 7, "the rest": 2}}, "structure": {"cell": {"a": 7.928, "b": 5.149, "c": 9.082, "beta": 102.76}, "sites": [["K", "2e", 0.0758, 0.25, 0.2151], ["Fe", "2e", 0.5892, 0.25, 0.2255], ["H", "4f", 0.3279, 0.596, 0.5001], ["S", "2e", 0.163, 0.25, 0.6553], ["S", "2e", 0.6567, 0.25, 0.8819], ["O", "2e", 0.2402, 0.25, 0.5226], ["O", "2e", 0.5604, 0.25, 0.0042], ["O", "2e", 0.6096, 0.25, 0.4542], ["O", "2e", 0.8426, 0.25, 0.9362], ["O", "2e", 0.9757, 0.25, 0.6216], ["O", "4f", 0.226, 0.0164, 0.7519], ["O", "4f", 0.3973, 0.5158, 0.2142]], "relaxed_in": "r²SCAN+U (U = 2.5 eV on Fe)", "starting_structure": "a measured one from the Crystallography Open Database"}, "ground_state": {"method": "r²SCAN+U", "program": "our DFT code", "energy_above_hull_meV_per_atom": 0, "magnetic_order": "antiferromagnetic"}, "notes_on_the_results": {"notes": ["The highest energy at which K 3p holds most of the states is −10.65 eV, and the next band begins 0.55 eV above that."]}, "run_times": {"this_property": ["Our DFT code, r²SCAN+U single point with density of states (60 atoms, 36 k-points, 294-point k-mesh for the density of states, spin-polarised): 5.2 min on 16 vCPUs (AMD EPYC)."]}}